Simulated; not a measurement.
{"formula": "Zr3O3N2", "space_group": "Cmcm", "property": "Seebeck coefficient against doping and temperature", "of": {"carriers": "electrons"}, "method": {"name": "Boltzmann equation at a constant relaxation time, on HSE06's bands with spin–orbit coupling, as our own script fitted them to its levels and r²SCAN's", "program": "The DFT code and BoltzTraP2 26.3.1", "known_error": "In our only tests with gaps over 1 eV in r²SCAN, on three oxides and TiCoSb, whose gaps reach 2.2 eV, it fell short of all 14 measured coefficients, typically by a third. Our checks add no k-points between the lines that a note describes, so a value can occasionally be off by several times what they show, above all where many bands cross near an edge, as in a supercell."}, "notes": ["Each mass is that of one parabolic band with as many electrons and the same conductivity or Seebeck coefficient.", "The values without an axis are for grains of all orientations side by side.", "While one sign of carrier conducts, the coefficient depends on how the relaxation time changes with energy, and not on its length. The second set of values has scattering in proportion to the density of states, which in doped crystals missed measurements by more, nearly always falling short, and sometimes had the wrong sign.", "The highest power factor is sought among the dopings of 10¹⁷ to 10²¹ per cm³ that give the coefficient the carriers' own sign, and leave the Fermi level within 0.5 eV of the gap.", "Doping only moves the Fermi level in the static crystal's bands, which is crude at 10²¹ per cm³. Phonon drag and polarons are left out, and whether the crystal can be so doped or so heated isn't calculated.", "The remaining notes are on the crystal's structure and ground state.", "The gap in r²SCAN is typically 20 to 30% too narrow, by our tests."], "structure": {"cell": {"a": 4.048, "b": 10.643, "c": 10.646}, "sites": [["Zr", "4c", 0, 0.1909, 0.25], ["Zr", "8f", 0, 0.1434, 0.5577], ["O", "4c", 0, 0.753, 0.25], ["O", "8f", 0, 0.0436, 0.1156], ["N", "8f", 0, 0.2987, 0.0789]], "relaxed_in": "r²SCAN", "starting_structure": "a calculated one from the Materials Project"}, "values": {"net_doping_per_cm3": [1e+18, 1e+19, 1e+20, 1e+21], "seebeck_coefficient_microvolt_per_K": {"300 K": [-558, -361, -180, -57], "600 K": [-660, -462, -269, -100], "900 K": [-712, -514, -317, -135]}, "seebeck_coefficient_with_scattering_by_density_of_states_microvolt_per_K": {"300 K": [-497, -301, -122, -48], "600 K": [-597, -400, -211, -76], "900 K": [-657, -459, -265, -98]}, "seebeck_coefficient_by_axis_microvolt_per_K": {"a": {"300 K": [-558, -362, -180, -57], "600 K": [-660, -462, -269, -100], "900 K": [-711, -513, -317, -134]}, "b": {"300 K": [-552, -355, -174, -67], "600 K": [-662, -464, -273, -111], "900 K": [-719, -521, -325, -144]}, "c": {"300 K": [-556, -360, -179, -50], "600 K": [-656, -459, -265, null], "900 K": [-710, -512, -316, null]}}, "conductivity_over_relaxation_time_1e18_per_ohm_m_s": {"300 K": [0.03, 0.3, 3.0, 26], "600 K": [0.028, 0.28, 2.7, 25], "900 K": [0.026, 0.26, 2.6, 23]}, "conductivity_over_relaxation_time_by_axis_1e18_per_ohm_m_s": {"a": {"300 K": [0.074, 0.74, 7.2, 64], "600 K": [0.069, 0.68, 6.8, 61], "900 K": [0.063, 0.63, 6.3, 57]}, "b": {"300 K": [0.0077, 0.077, 0.74, 6.5], "600 K": [0.007, 0.069, 0.68, 6.5], "900 K": [0.0066, 0.066, 0.65, 6.3]}, "c": {"300 K": [0.009, 0.09, 0.87, 7.4], "600 K": [0.0082, 0.082, 0.8, null], "900 K": [0.0075, 0.075, 0.74, null]}}, "fermi_level_above_the_conduction_band_bottom_eV": {"300 K": [-0.1, -0.04, 0.03, 0.18], "600 K": [-0.26, -0.14, -0.02, 0.17], "900 K": [-0.45, -0.27, -0.08, 0.15]}, "conductivity_mass_in_electron_masses": {"300 K": [0.93, 0.93, 0.95, 1.1], "600 K": [1.0, 1.0, 1.0, 1.1], "900 K": [1.1, 1.1, 1.1, 1.2]}, "seebeck_mass_in_electron_masses": {"300 K": [1.6, 1.6, 1.7, 1.9], "600 K": [1.8, 1.8, 1.8, 1.8], "900 K": [1.8, 1.8, 1.8, 1.8]}, "highest_power_factor_over_relaxation_time_1e10_W_per_m_K2_s": {"300 K": 11, "600 K": 28, "900 K": 44}, "doping_at_that_power_factor_per_cm3": {"300 K": 4e+20, "600 K": 5e+20, "900 K": 7e+20}, "seebeck_coefficient_at_that_power_factor_microvolt_per_K": {"300 K": -101, "600 K": -147, "900 K": -160}, "gap_of_these_bands_eV": 4.08}, "ground_state": {"method": "r²SCAN", "program": "dft", "energy_above_hull_meV_per_atom": 7, "magnetic_order": "none"}, "notes_on_the_results": {"notes": ["The bands are r²SCAN's, corrected by a fit to HSE06's own levels at 41 k-points. Near the edges the fit misses a point that is left out of it by about 6 meV, on average.", "The bands have a gap of 4.08 eV, against a gap of 3.26 eV in r²SCAN with spin–orbit coupling.", "Within 0.3 eV of their bottom, the conduction bands have minima at the zone-boundary point k = (0, 1, 0) (one valley). Here k is in the reciprocal axes of the conventional cell. Valleys with a barrier of under 15 meV between them count as one. Where two bands cross, the interpolation can make the crossing look like a valley.", "The sums count the calculated bands' states within 1.2 eV of the band edges, with BoltzTraP2's limit on the Fermi function's argument (fd._FD_XMAX) set to 60. For the second set, our script finds the mean squared velocity at each energy in bins of 0.005 meV, on up to eight randomly shifted k-meshes.", "BoltzTraP2 interpolated the bands from 589 k-points that symmetry leaves distinct, and misses further points near the edges by about 1 meV. The crystal's lattice planes lie up to 10.6 Å apart, so each k-point near a band edge was put on a line of 12 across the zone, at right angles to those planes. As a check, the sums were repeated with lines of half as many, and with a Fourier series that is smoother from one line to the next, each time with other random shifts. That changes the given tables of Seebeck coefficients and conductivities by 5% or less, with a coefficient's size taken as at least 86 μV/K and at most 500. Any that it changes by over 5%, or doesn't give, is null, as is an axis's coefficient wherever its conductivity is. So is any mass or power factor that rests on one, or itself changes by over 10%, or whose best doping isn't settled."]}, "run_times": {"this_property": ["r²SCAN+SOC single point with band energies, 7 runs (16 atoms, 48 k-points): from 9 s (bands at 3 k-points) to 36 s (bands at 96 k-points) on 16 vCPUs (AMD EPYC), summing to 2.5 min.", "Gaussian-process model of a hybrid's correction to the bands, 3 runs: 2 s each on 4 vCPUs (AMD EPYC), summing to 6 s.", "HSE06+SOC single point with band energies, 2 runs (16 atoms, 24 k-points, light settings): 93 s (bands at 12 k-points) and 2.4 min (bands at 18 k-points) on 16 vCPUs (AMD EPYC).", "r²SCAN+SOC single point with band energies, 3 runs (16 atoms, 48 k-points): from 25 s (bands at 95 k-points) to 1.8 min (bands at 96 k-points) on 16 vCPUs (Intel Xeon), summing to 2.7 min.", "BoltzTraP2, band interpolation and Boltzmann transport, 3 runs (16 atoms, 12 bands): from 19 s (589 irreducible k-points) to 28 s (418 irreducible k-points) on 4 vCPUs, summing to 71 s.", "BoltzTraP2, band interpolation and search for valleys (16 atoms, 12 bands, 309 irreducible k-points): 5 s on 4 vCPUs (AMD EPYC).", "Together these used 2.5 vCPU-hours."]}}